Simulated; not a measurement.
{"formula": "LaY2Mg6", "space_group": "P6/mmm", "property": "magnetic ground state among collinear orders", "method": {"name": "r²SCAN", "program": "dft", "known_error": "On metals with no moment on V to Ni or in an f shell in our tests, it told rightly whether a magnet has a net moment or is an antiferromagnet in 4 of 7, gave moments to 7 of 18 that have no magnetic order, and made weak magnets' moments several times too large. Its competing phases and elements may have used any of our builds. Put on one zero, their energies agreed within 0.13 meV per atom in nine of ten, but about one magnetic run in fifty ended in another state."}, "structure": {"cell": {"a": 9.124, "c": 3.381}, "sites": [["La", "1a", 0, 0, 0], ["Y", "2c", "1/3", "2/3", 0], ["Mg", "6k", 0.3383, 0, 0.5]], "relaxed_in": "r²SCAN", "starting_structure": "a calculated one from the Alexandria database"}, "values": {"magnetic_order": "none", "kind_of_order_is_decided_in_this_method": true, "net_moment_μB_per_formula_unit": 0.0}, "ground_state": {"method": "r²SCAN", "program": "dft", "energy_above_hull_meV_per_atom": 41}, "notes_on_the_results": {"notes": ["Weak moments appear on a coarse mesh of k-points, but not on the finest."]}}